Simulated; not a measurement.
{"formula": "Al2CS", "space_group": "P-4m2", "property": "relaxed structure and formation energy", "method": {"name": "r²SCAN", "program": "dft", "known_error": "On compounds other than oxides and halides in our tests, it missed measured formation enthalpies by 0.06 eV per atom and volumes by 1.6% on average. Its competing phases and elements may have used any of our builds. Put on one zero, their energies agreed within 0.13 meV per atom in nine of ten, but about one magnetic run in fifty ended in another state."}, "notes": ["A learned potential took the relaxation's first steps, and DFT finished it. No distortion of lower symmetry was looked for, except any that an order of spins or orbitals brings, so the crystal may be unstable against one.", "The hull is built from a list of measured and predicted phases of these elements, in the same method. Most of those were relaxed by a learned potential and then loosely by DFT, which in a few left the potential's cell as it was."], "values": {"formation_energy_eV_per_atom": -0.671, "energy_above_hull_meV_per_atom": 48, "cohesive_energy_eV_per_atom": 5.11, "band_gap_eV": 0.8, "gap_is_direct": false, "least_direct_gap_eV": 1.76, "density_g_per_cm3": 2.68, "volume_Å3_per_atom": 15.2, "magnetic_order": "none", "dimensions_of_bonding": 3, "is_polar": false, "nearest_neighbours_Å": {"Al–C": 1.97, "Al–S": 2.35}, "neighbours": {"Al": "2 C at 1.97 Å (121° apart) and 2 S at 2.35 Å [AlC₂S₂ tetrahedron, angles 94 to 121°]", "C": "4 Al at 1.97 Å", "S": "4 Al at 2.35 Å"}, "shortest_distances_of_other_pairs_Å": {"Al–Al": 3.11}, "lowest_mixture_of_other_formulas": [{"formula": "Al4CS4", "space_group": "I-4", "share_of_atoms": 0.562, "formation_energy_eV_per_atom": -1.065, "structure_is_from": "our own calculations"}, {"formula": "Al4C3", "space_group": "R-3m", "share_of_atoms": 0.438, "formation_energy_eV_per_atom": -0.22, "structure_is_from": "the Materials Project"}], "energy_above_that_mixture_meV_per_atom": 25}, "structure": {"cell": {"a": 3.443, "c": 5.131}, "sites": [["Al", "2g", 0, 0.5, 0.1885], ["C", "1a", 0, 0, 0], ["S", "1c", 0.5, 0.5, 0.5]], "relaxed_in": "r²SCAN", "before_relaxation": {"source": "a calculated one from the Open Quantum Materials Database", "space_group": "P-4m2", "cell": {"a": 3.458, "c": 5.157}, "sites": [["Al", "2g", 0, 0.5, 0.1881], ["C", "1a", 0, 0, 0], ["S", "1c", 0.5, 0.5, 0.5]]}}, "notes_on_the_results": {"notes": ["Through its 2 C and 2 S, Al shares corners with 12 Al (Al–C/S–Al 94 to 121°).", "The formation energy is relative to fcc Al, graphite and orthorhombic S₈.", "The crystal lies 48 meV per atom above another structure of this formula, one from OQMD in space group I-42d. That structure has a formation energy of −0.719 eV per atom and 15.2 Å³ per atom, and is listed with 8 atoms in its primitive cell. On its own mesh of k-points, that structure's gap is 2.1 eV in r²SCAN.", "No moments survive from a start with parallel spins.", "The band gap is indirect, from Γ to M. The least direct gap lies at M.", "At its size, the gap in r²SCAN is typically 20 to 40% too narrow, by our tests, and can be under half the real one."]}, "run_times": {"relaxation_and_ground_state": ["The learned potential PET-MAD, first guess at the structure, which DFT may not use (4 atoms): 13 s on 4 vCPUs (AMD EPYC).", "r²SCAN single point, 2 runs (4 atoms): 4 s (640 k-points) and 5 s (150 k-points, spin-polarised) on 4 vCPUs (AMD EPYC).", "r²SCAN relaxation (4 atoms, 150 k-points, 6 steps): 6 s on 4 vCPUs (AMD EPYC).", "r²SCAN single point with band energies, 2 runs (4 atoms, 384 k-points): 4 s (bands at 13 k-points) and 10 s (bands at 186 k-points) on 4 vCPUs (AMD EPYC).", "Together these used 2.8 vCPU-minutes."]}}